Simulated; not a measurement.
{"formula": "YPd3", "space_group": "Pm-3m", "property": "relaxed structure and ground state", "method": {"name": "MS2", "program": "VASP 6.6.1", "in_general": "The crystal is relaxed with density functional theory in VASP, a plane-wave PAW code, using MS2, a meta-GGA functional, with spin. DFT starts from a learned potential's guess (PET-MAD or PET-OMat) where that lies near the starting structure, and from the starting structure too where the guess goes far. A few collinear magnetic orders are tried wherever a moment survives, and the relaxation keeps the starting symmetry unless such an order lowers it. All this is at 0 K, for perfectly ordered crystals, without zero-point energy, spin–orbit coupling, a Hubbard U or long-range dispersion forces. VASP gives the energies, forces and stresses, and our own optimiser moves the atoms and the cell, with the stress corrected for the finite cutoff. In our tests, runs on one structure settled in states up to 0.17 eV per atom apart, and volumes were up to 8% too small."}, "values": {"volume_Å3_per_atom": 16.91, "density_g_per_cm3": 10.02, "formation_energy_eV_per_atom": -0.82, "band_gap_eV": 0.0, "magnetic_order": "none"}, "structure": {"cell": {"a": 4.075}, "sites": [["Y", "1a", 0, 0, 0], ["Pd", "3c", 0, 0.5, 0.5]], "relaxed_in": "MS2", "starting_structure": "a measured one from the Crystallography Open Database", "before_relaxation": {"space_group": "Pm-3m", "cell": {"a": 4.068}, "sites": [["Y", "1a", 0, 0, 0], ["Pd", "3c", 0, 0.5, 0.5]]}}, "measured": ["Measured at an unlisted temperature: a = 4.068 Å (Loebich and Raub, Journal of the Less-Common Metals 30, 47, 1973; COD 1522384). The relaxed volume is 0.5% larger."], "notes_on_the_results": {"notes": ["Relaxed YPd₃: space group Pm-3m, 4 atoms in the primitive cell, 16.91 Å³ per atom, 10.02 g/cm³", "Neighbours: Y has 12 Pd at 2.88 Å [cuboctahedron]. Pd has 4 Y at 2.88 Å and 8 Pd at 2.88 Å [cuboctahedron].", "Formation energy: −0.820 eV per atom, from hcp Y (space group P6_3/mmc, ferromagnetic in MS2, unlike the real metal) and fcc Pd (space group Fm-3m, ferromagnetic in MS2, unlike the real metal).", "Magnetism: no moments. No lower state came from starting with parallel spins.", "Band gap (MS2): none, so it is a metal. The density of states at the Fermi level, averaged over about 0.1 eV, is 0.55 per eV per atom."]}, "run_times": {"this_calculation": ["VASP, MS2 single point, 3 runs (4 atoms, light settings): from 31 s (500 k-points) to 73 s (500 k-points, spin-polarised) on 4 vCPUs, summing to 2.5 min.", "The learned potential PET-OMat, finite-difference Hessian to precondition DFT's relaxation, 2 runs (4 atoms): 6 to 10 s each on 4 vCPUs.", "VASP, MS2 relaxation (4 atoms, 250 k-points, 3 steps): 2.0 min on 4 vCPUs (AMD EPYC).", "VASP, MS2 relaxation (4 atoms, 1,458 k-points, 3 steps): 2.0 min on 16 vCPUs (AMD EPYC).", "VASP, MS2 single point with band energies (4 atoms, 686 k-points, bands at 78 k-points): 2.3 min on 4 vCPUs (AMD EPYC).", "Together these used 60 vCPU-minutes."]}}